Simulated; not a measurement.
{"formula": "PbCPH6Cl3", "space_group": "Pm", "property": "refractive index and optical absorption", "method": {"name": "r²SCAN+rVV10 by independent particles, moved to HSE06's gap, without excitons, local fields, phonons or spin–orbit coupling", "program": "dft", "known_error": "In our tests on 54 crystals with direct gaps over 1.2 eV, it missed the refractive index measured below the gap by 3% on average, while Abbe numbers were about a quarter too high, and absorption near the edge was often only half the measured."}, "notes": ["If p, d or f levels of Pb form a band edge, spin–orbit coupling mixes them, which can shrink the spread between polarisations.", "The onsets share the error of HSE06's gap. In our tests on 56 compounds of Tl, Pb or Bi, HSE06 without spin–orbit coupling missed the measured gap by 0.5 eV on average, and was usually too wide.", "If this is a halide perovskite, its gap with the coupling is far too narrow: in our tests by 0.5 eV with germanium, and in static cubic cells by 1.1 to 2.1 with tin and 1.5 with lead.", "Coordinates of k are in the reciprocal axes of the conventional cell.", "The remaining notes are on the crystal's structure and ground state.", "Without spin–orbit coupling, the gap in r²SCAN+rVV10 of a halide of Tl or Pb is typically about 10% too narrow.", "With spin–orbit coupling a gap in r²SCAN+rVV10 is usually too narrow, so it needn't be nearer the real one than the gap without."], "caution": "Some of these results are doubtful; see the notes after them.", "values": {"refractive_index_at_long_wavelengths": 1.94, "electronic_permittivity": 3.78, "refractive_index_at_589_nm": 2.03, "refractive_index_at_589_nm_by_polarisation": {"at 40° from a": 1.99, "along b": 2.04, "at 33° from c": 2.06}, "birefringence_at_long_wavelengths": 0.063, "birefringence_at_589_nm": 0.072, "abbe_number": 14, "onset_of_direct_absorption_at_1_per_μm_eV": 3.2, "onset_above_band_gap_eV": 0.1, "onset_of_direct_absorption_at_10_per_μm_eV": 3.85, "direct_absorption_at_589_nm_per_μm": 0, "efficiency_of_an_ideal_solar_cell_0.5_μm_thick_by_direct_absorption_percent": 2.8}, "structure": {"cell": {"a": 5.731, "b": 5.821, "c": 5.751, "beta": 97}, "sites": [["Pb", "1a", 0, 0, 0], ["C", "1b", 0.3804, 0.5, 0.6], ["P", "1b", 0.5936, 0.5, 0.3994], ["H", "1b", 0.2066, 0.5, 0.4996], ["H", "1b", 0.8196, 0.5, 0.5205], ["H", "2c", 0.4037, 0.3463, 0.7087], ["H", "2c", 0.5689, 0.3054, 0.2549], ["Cl", "1a", 0.5055, 0, 0.9682], ["Cl", "1a", 0.952, 0, 0.517], ["Cl", "1b", 0.9917, 0.5, 0.0253]], "relaxed_in": "r²SCAN+rVV10", "starting_structure": "a calculated one from the Alexandria database"}, "ground_state": {"method": "r²SCAN+rVV10", "program": "dft", "energy_above_hull_meV_per_atom": 10, "magnetic_order": "none"}, "notes_on_the_results": {"notes": ["Every transition is moved up by 0.41 eV, which makes the least direct gap 3.10 eV, as in HSE06. That is also its band gap.", "The transition across r²SCAN+rVV10's least direct gap, at the zone-boundary point k = (0.5, 0.5, −0.5), is allowed: its Kane energy 2|p|²/m is 2.98 eV, as a mean over polarisations.", "Some polarisation reaches 1 per μm at 3.12 eV, and at 3.36 eV all of them do, a spread of 0.24 eV. The first polarisation lies along b and the last at 36° from a, 90° apart.", "Up to 10 eV, the mean ε₂, smoothed by 0.1 eV, has peaks of 3.5 at 5.8 eV and 3.4 at 7.7 eV.", "Sunlight (AM1.5G) offers 1.3 mA/cm² above the band gap of 3.10 eV, of which a film 500 nm thick on a mirror, with no reflection at its front, absorbs 1.1. With only the radiative loss of a perfect absorber with that gap, a film's efficiency would be 2.8%.", "Spin–orbit coupling, which is left out, narrows the least direct gap by 1.11 eV, and may move the onsets by as much. The absorption at 589 nm could then be much stronger. The Abbe number would be lower, with the edge so near to blue light. A solar cell's efficiency could be far from this one.", "The remaining notes are on the crystal's structure and ground state.", "The crystal's strongest bonds, judged by their lengths, formed layers before its relaxation, and now form a three-dimensional network."]}, "run_times": {"this_property": ["HSE06 single point with band energies (12 atoms, 54 k-points, bands at 2 k-points): 13 s on 16 vCPUs (Intel Xeon).", "r²SCAN+rVV10 single point with independent-particle optics (12 atoms, 90 k-points, 65 bands, k·p interpolation between the k-points): 41 s on 4 vCPUs (Intel Xeon).", "r²SCAN+rVV10 single point with independent-particle optics (12 atoms, 90 k-points, 1 k-point for the optics, 21 empty bands): 35 s on 4 vCPUs (Intel Xeon).", "Together these used 8.5 vCPU-minutes."]}}